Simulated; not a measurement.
{"formula": "NiGa2O4", "space_group": "P4_122", "property": "refractive index and optical absorption", "method": {"name": "r²SCAN+U by independent particles, moved to HSE06's gap, without excitons, local fields, phonons or spin–orbit coupling", "program": "dft", "known_error": "We have no test on magnets, and in our tests on 54 other crystals with direct gaps over 1.2 eV, it missed the refractive index measured below the gap by 3% on average."}, "notes": ["In a magnet one shift for all transitions is crude, and those within an ion's own shell, which colour many such crystals, are missing.", "The onsets share the error of HSE06's gap. In our tests on 44 magnetic insulators of 3d metals, HSE06 missed the measured gap, mostly an edge of absorption, by 0.7 eV on average, and was usually too wide.", "The remaining notes are on the crystal's structure and ground state.", "In our tests on oxides of divalent Mn or Ni, the gap in r²SCAN with a U was mostly too narrow, by up to 1.8 eV.", "r²SCAN+U can choose the wrong magnetic order, or give one to a crystal that really has none."], "values": {"refractive_index_at_long_wavelengths": 1.93, "electronic_permittivity": 3.73, "refractive_index_at_589_nm": 1.97, "refractive_index_at_589_nm_by_polarisation": {"across c": 1.97, "along c": 1.96}, "birefringence_at_long_wavelengths": 0.001, "birefringence_at_589_nm": 0.001, "abbe_number": 38, "onset_of_direct_absorption_at_1_per_μm_eV": 4.49, "onset_above_band_gap_eV": 0.87, "onset_of_direct_absorption_at_10_per_μm_eV": 5.24, "direct_absorption_at_589_nm_per_μm": 0, "efficiency_of_an_ideal_solar_cell_0.5_μm_thick_by_direct_absorption_percent": 0.0}, "structure": {"cell": {"a": 5.85, "c": 8.253}, "sites": [["Ni", "4a", 0, 0.2446, 0], ["Ga", "4b", 0.5, 0.2421, 0], ["Ga", "4c", 0.2536, 0.2536, 0.375], ["O", "8d", 0.0105, 0.2589, 0.7503], ["O", "8d", 0.259, 0.4863, 0.9901]], "relaxed_in": "r²SCAN+U (U = 2.4 eV on Ni)", "starting_structure": "a calculated one from the Open Quantum Materials Database"}, "ground_state": {"method": "r²SCAN+U", "program": "dft", "energy_above_hull_meV_per_atom": 0, "magnetic_order": "antiferromagnetic"}, "notes_on_the_results": {"notes": ["Every transition is moved up by 1.06 eV, which makes the least direct gap 3.70 eV, as in HSE06. The band gap in HSE06 is 3.62 eV, and without phonons nothing is absorbed between the two.", "The transition across r²SCAN+U's least direct gap is forbidden or nearly so: its Kane energy 2|p|²/m is under 0.01 eV. The first transition at that point whose mean Kane energy is 1 eV or more lies 1.10 eV higher.", "Direct absorption that is under 1 per μm, but can still matter in a thick piece, begins at the least direct gap of 3.70 eV.", "Some polarisation reaches 1 per μm at 4.33 eV, and at 4.57 eV all of them do, a spread of 0.24 eV. By axis, it is first reached at 4.57 eV across c and 4.33 eV along c.", "Up to 11 eV, the mean ε₂, smoothed, has peaks of 2.9 at 7.2 eV and 2.7 at 8.8 eV."]}, "run_times": {"this_property": ["HSE06 single point with band energies (56 atoms, 8 k-points, bands at 1 k-point, spin-polarised): 5.8 min on 32 vCPUs (AMD EPYC).", "r²SCAN+U single point with independent-particle optics, 2 runs (56 atoms, 96 k-points, spin-polarised): 2.4 min (1 k-point for the optics, 119 empty bands) and 65 min (176 empty bands) on 16 vCPUs (AMD EPYC).", "Together these used 21 vCPU-hours."]}}